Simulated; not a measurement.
{"material": "amorphous Si₁O₀.₄₄N₁.₀₄ on monolayer MoS₂", "family": "amorphous insulators on monolayer channels", "design": {"channel": "MoS2", "host": "Si", "guest": null, "share": 0.5, "nitrogen": 0.7}, "what": "one periodic stack of amorphous Si₁O₀.₄₄N₁.₀₄ and monolayer MoS₂, with two interfaces", "formula": "Mo12H8N60O26S24Si56", "method": "A stack is periodic, with one perfect trigonal prismatic sheet of 12 formula units between the two faces of a film of the insulator. The film was melted and quenched alone by the learned potential PET-MAD, with every mass set to 25 u, and four hydrogens on each face, which extra anions balance (two H₂O in an oxide). Restraints kept it within 21 Å, the anions apart, and each hydrogen on an anion near its face. That potential, with D3's dispersion, laid the sheet on the film and set the stack's height. Then r²SCAN+rVV10 relaxed its atoms for up to about eight steps at Γ, and r²SCAN at one other k-point lined up the sheet and the film's middle by the potentials at their atoms. The insulator's edges are medians over 5 cells of the glass alone, which PET-MAD quenched and r²SCAN relaxed. They are from PBE0 with 1/ε∞ of exact exchange, in one snapshot of PET-MAD's zero-point and 300 K vibrations. The sheet is cut from the 2H crystal, as r²SCAN+rVV10 relaxes that. Its edges are the free sheet's in HSE06, each moved as spin–orbit coupling moves r²SCAN's. The code is our DFT code, but for the crystal, the spin–orbit shifts and the glass's ε∞, which are VASP's.", "check_against_measurements": {"summary": "This method failed its check, against 20 barriers for holes by photoemission on MoS₂ and WS₂ of one or more layers. A change of insulator was 1.31 eV off (root mean square), where 0.5 was allowed and predicting no change gives 1.28. The values were 1.0 eV off, and the worst, one each of TiO₂ and ZnO, 2.5 eV. Three changes of channel on silica were 0.95 eV off, against 0.57. Six conduction edges by internal photoemission were from 0.4 eV too low to 1.4 eV too high. These figures are from before hydrogen was tethered to the anions in the melt. The channel's gap, which the barrier for electrons subtracts, is unchecked, as are the density, the permittivity and the bonds.", "properties": {}}, "caveats": ["The barriers rest on the dipoles of the film's faces, which the potential and the assumed amount of hydrogen set, and the standard errors leave that out. The potential feels no long-range field, and nothing keeps a film unpolarised. So a stack's barriers are for the film's middle, between faces whose own can differ by 2 eV. An insulator that is grown on a sheet may meet it quite differently, and its screening of the sheet's gap isn't included.", "A stack has a gap if r²SCAN gives it over 0.3 eV at its one k-point. The others are averaged in, and the mean is unsound if they are the majority.", "By our own rule, a cell is partly crystallised if its cations' strongest Bragg peak is over half a perfect crystal's. Glassy ones have 0.15 to 0.4 of it, and some lie between.", "The hybrid's gaps of these glasses can miss those of real films by about 2 eV either way. Silica's is 9.9 eV against a measured 8.9 (Afanas'ev and Stesmans, 2000).", "The quick quench leaves defects in some films, such as molecules of water, or silicon with under four anions."], "this_stack": {"electron_barrier_ev": 1.692, "hole_barrier_ev": 2.008, "r2scan_gap_at_one_k_point_ev": 1.301}, "mean_of_all_stacks": {"electron_barrier_ev": null, "hole_barrier_ev": null, "percent_with_a_gap": 43.75}, "partly_crystallised": false, "strongest_bragg_peak_of_the_cations": 0.198, "closest_pair_across_without_hydrogen": {"atoms": "S–N", "angstrom": 2.89}, "hydrogens_on_no_anion": 0, "oxygens_with_two_or_more_hydrogens": 0, "silicons_with_under_four_anions": 3, "quench_ps": 14.4, "structure_from_learned_potential": {"lattice_angstrom": [[11.0, 0.0, 0.0], [-5.5, 9.526, 0.0], [0.0, 0.0, 26.334]], "sites_fractional": [["Mo", 0.1686, 0.6692, 0.0568], ["S", 0.8357, 0.3355, 0.9979], ["S", 0.836, 0.3377, 0.116], ["Mo", 0.3364, 0.0031, 0.0572], ["S", 0.0034, 0.6701, 0.9975], ["S", 0.002, 0.6691, 0.1157], ["Mo", 0.1692, 0.17, 0.0567], ["S", 0.8381, 0.8372, 0.9976], ["S", 0.8364, 0.835, 0.1153], ["Mo", 0.3346, 0.5023, 0.0558], ["S", 0.002, 0.1695, 0.9979], ["S", 0.0021, 0.1698, 0.1158], ["Mo", 0.5016, 0.8354, 0.0567], ["S", 0.1677, 0.5027, 0.9975], ["S", 0.1697, 0.5031, 0.1153], ["Mo", 0.503, 0.3366, 0.0561], ["S", 0.1698, 0.0031, 0.998], ["S", 0.1691, 0.0034, 0.116], ["Mo", 0.6699, 0.6695, 0.0556], ["S", 0.3352, 0.336, 0.9971], ["S", 0.3368, 0.3384, 0.115], ["Mo", 0.8362, 0.0024, 0.057], ["S", 0.5017, 0.6696, 0.9971], ["S", 0.5013, 0.6671, 0.1145], ["Mo", 0.6698, 0.1708, 0.0573], ["S", 0.3355, 0.8362, 0.998], ["S", 0.3356, 0.8358, 0.116], ["Mo", 0.8366, 0.503, 0.0562], ["S", 0.5032, 0.1689, 0.9978], ["S", 0.5034, 0.1712, 0.116], ["Mo", 0.0033, 0.8358, 0.0567], ["S", 0.67, 0.5028, 0.9965], ["S", 0.6703, 0.5041, 0.1139], ["Mo", 0.0018, 0.3363, 0.0569], ["S", 0.6691, 0.0044, 0.9991], ["S", 0.6688, 0.0022, 0.116], ["N", 0.1075, 0.8824, 0.6248], ["N", 0.0157, 0.2354, 0.3232], ["Si", 0.6833, 0.1357, 0.275], ["Si", 0.5098, 0.9751, 0.4925], ["O", 0.903, 0.5218, 0.4991], ["Si", 0.758, 0.1433, 0.789], ["N", 0.4495, 0.8608, 0.7406], ["Si", 0.0498, 0.3171, 0.4741], ["N", 0.6442, 0.48, 0.2207], ["N", 0.279, 0.208, 0.7628], ["N", 0.3738, 0.0132, 0.8007], ["Si", 0.1273, 0.5817, 0.2867], ["N", 0.6601, 0.7795, 0.2234], ["Si", 0.0576, 0.9222, 0.5686], ["N", 0.4366, 0.3876, 0.4121], ["Si", 0.605, 0.5965, 0.7744], ["N", 0.9706, 0.0142, 0.5732], ["Si", 0.8736, 0.0056, 0.6281], ["O", 0.1936, 0.3589, 0.7067], ["Si", 0.3295, 0.3203, 0.2519], ["Si", 0.0476, 0.9066, 0.6816], ["O", 0.7768, 0.6388, 0.4671], ["Si", 0.7598, 0.7033, 0.6646], ["O", 0.4222, 0.4315, 0.5729], ["Si", 0.6681, 0.3992, 0.2689], ["O", 0.8, 0.9111, 0.4892], ["O", 0.209, 0.6639, 0.6885], ["N", 0.4321, 0.2033, 0.605], ["N", 0.9572, 0.2109, 0.7644], ["N", 0.105, 0.4645, 0.5088], ["N", 0.1529, 0.2543, 0.2329], ["Si", 0.4691, 0.3123, 0.3551], ["N", 0.1591, 0.3506, 0.4238], ["N", 0.3353, 0.9687, 0.2755], ["Si", 0.1732, 0.5425, 0.5662], ["N", 0.4564, 0.1145, 0.704], ["N", 0.0679, 0.4427, 0.2454], ["N", 0.4693, 0.1797, 0.3937], ["Si", 0.8873, 0.23, 0.7054], ["O", 0.6468, 0.1625, 0.628], ["O", 0.6868, 0.5042, 0.5504], ["Si", 0.3217, 0.7591, 0.4193], ["N", 0.6277, 0.0893, 0.4469], ["O", 0.3336, 0.6537, 0.5486], ["Si", 0.5843, 0.5672, 0.569], ["N", 0.905, 0.1756, 0.5008], ["Si", 0.4511, 0.917, 0.8029], ["Si", 0.8653, 0.7188, 0.4181], ["Si", 0.6083, 0.8371, 0.8455], ["N", 0.5929, 0.2192, 0.2627], ["N", 0.828, 0.1365, 0.2425], ["N", 0.0715, 0.4956, 0.3455], ["N", 0.3128, 0.6883, 0.2847], ["Si", 0.3846, 0.36, 0.7956], ["N", 0.4914, 0.9027, 0.6499], ["N", 0.1588, 0.4423, 0.6188], ["N", 0.7984, 0.9456, 0.3106], ["Si", 0.1592, 0.9815, 0.4687], ["Si", 0.0493, 0.6259, 0.3677], ["O", 0.6914, 0.8641, 0.8995], ["N", 0.9528, 0.1698, 0.6575], ["Si", 0.5884, 0.0078, 0.6015], ["O", 0.4534, 0.2201, 0.4999], ["Si", 0.4094, 0.8697, 0.2962], ["O", 0.8022, 0.4932, 0.752], ["O", 0.691, 0.6481, 0.7214], ["O", 0.5444, 0.8522, 0.5013], ["Si", 0.7197, 0.9415, 0.2535], ["N", 0.3009, 0.4742, 0.3481], ["Si", 0.8802, 0.6283, 0.3091], ["O", 0.5533, 0.6287, 0.5164], ["Si", 0.5466, 0.2177, 0.6537], ["Si", 0.8551, 0.1019, 0.3417], ["Si", 0.8479, 0.0222, 0.5359], ["Si", 0.0927, 0.5297, 0.6555], ["Si", 0.3958, 0.1123, 0.5494], ["N", 0.3635, 0.9174, 0.4536], ["N", 0.7739, 0.7929, 0.3944], ["Si", 0.4795, 0.0321, 0.4034], ["Si", 0.308, 0.0617, 0.7518], ["N", 0.1414, 0.952, 0.7308], ["Si", 0.3738, 0.4837, 0.7032], ["Si", 0.3982, 0.5952, 0.3024], ["O", 0.3635, 0.2129, 0.2157], ["Si", 0.122, 0.3767, 0.3598], ["O", 0.2362, 0.1291, 0.441], ["O", 0.8351, 0.4763, 0.2833], ["O", 0.7387, 0.1566, 0.3357], ["Si", 0.3394, 0.4743, 0.4113], ["N", 0.433, 0.7871, 0.8448], ["O", 0.4126, 0.6286, 0.6763], ["N", 0.6599, 0.7242, 0.8189], ["N", 0.5731, 0.9571, 0.2676], ["Si", 0.8268, 0.6063, 0.5197], ["O", 0.9263, 0.3487, 0.4388], ["Si", 0.5388, 0.013, 0.7055], ["Si", 0.8627, 0.9355, 0.4321], ["N", 0.5708, 0.4271, 0.8023], ["N", 0.7638, 0.6841, 0.2947], ["Si", 0.719, 0.7789, 0.3339], ["Si", 0.3728, 0.3153, 0.6161], ["Si", 0.4095, 0.1451, 0.2635], ["Si", 0.6284, 0.6103, 0.244], ["N", 0.7167, 0.1236, 0.7226], ["Si", 0.1214, 0.2912, 0.6471], ["N", 0.4919, 0.0262, 0.5506], ["O", 0.4272, 0.3952, 0.67], ["N", 0.644, 0.9895, 0.8155], ["N", 0.1328, 0.6599, 0.427], ["N", 0.9487, 0.7448, 0.5538], ["O", 0.6158, 0.4165, 0.3286], ["Si", 0.8049, 0.1651, 0.4466], ["N", 0.4288, 0.5159, 0.7628], ["Si", 0.1314, 0.2452, 0.7711], ["N", 0.0672, 0.6989, 0.3055], ["N", 0.0784, 0.6057, 0.5992], ["Si", 0.4068, 0.2381, 0.4433], ["O", 0.547, 0.7069, 0.3302], ["N", 0.8851, 0.6372, 0.6608], ["N", 0.9381, 0.4097, 0.6859], ["Si", 0.0238, 0.5211, 0.4672], ["Si", 0.8229, 0.4763, 0.6915], ["Si", 0.3847, 0.7582, 0.6883], ["N", 0.8801, 0.8863, 0.6696], ["O", 0.2032, 0.2211, 0.6209], ["N", 0.8634, 0.0796, 0.4063], ["N", 0.2259, 0.3373, 0.8237], ["Si", 0.0114, 0.2645, 0.2575], ["N", 0.436, 0.5091, 0.2564], ["Si", 0.6936, 0.3782, 0.7925], ["N", 0.3554, 0.2371, 0.3057], ["N", 0.2087, 0.0022, 0.5307], ["O", 0.6658, 0.3765, 0.6687], ["N", 0.7366, 0.2705, 0.8146], ["N", 0.4107, 0.8776, 0.3658], ["Si", 0.0025, 0.7037, 0.61], ["N", 0.8936, 0.6211, 0.3766], ["N", 0.38, 0.6392, 0.4411], ["N", 0.6539, 0.671, 0.6172], ["Si", 0.4486, 0.6837, 0.5031], ["N", 0.7377, 0.9957, 0.5871], ["N", 0.0013, 0.8884, 0.4411], ["H", 0.13, 0.1683, 0.2117], ["H", 0.2311, 0.9202, 0.2842], ["H", 0.5851, 0.7677, 0.198], ["H", 0.1091, 0.4664, 0.2097], ["H", 0.215, 0.4158, 0.8389], ["H", 0.3469, 0.6965, 0.854], ["H", 0.6964, 0.9399, 0.9195], ["H", 0.7505, 0.7443, 0.8363]]}, "structure_after_r2scan": {"lattice_angstrom": [[11.0, 0.0, 0.0], [-5.5, 9.526, 0.0], [0.0, 0.0, 26.334]], "sites_fractional": [["Mo", 0.1713, 0.6807, 0.0537], ["S", 0.8374, 0.3466, 0.9944], ["S", 0.8377, 0.3483, 0.1134], ["Mo", 0.3384, 0.0142, 0.0541], ["S", 0.0052, 0.681, 0.9943], ["S", 0.0042, 0.6799, 0.1131], ["Mo", 0.1712, 0.1805, 0.0539], ["S", 0.8402, 0.8479, 0.9944], ["S", 0.838, 0.8462, 0.1127], ["Mo", 0.337, 0.5129, 0.0532], ["S", 0.0043, 0.1802, 0.9945], ["S", 0.0037, 0.1798, 0.1131], ["Mo", 0.5034, 0.8466, 0.0535], ["S", 0.1699, 0.5132, 0.9943], ["S", 0.1713, 0.5136, 0.1128], ["Mo", 0.5048, 0.3476, 0.0532], ["S", 0.172, 0.0142, 0.9946], ["S", 0.1712, 0.0139, 0.1134], ["Mo", 0.6716, 0.6806, 0.0526], ["S", 0.3371, 0.3462, 0.994], ["S", 0.3388, 0.3482, 0.1127], ["Mo", 0.838, 0.0133, 0.0538], ["S", 0.5032, 0.6799, 0.9938], ["S", 0.5036, 0.6789, 0.1118], ["Mo", 0.6711, 0.1814, 0.0542], ["S", 0.3374, 0.8476, 0.9943], ["S", 0.3379, 0.847, 0.1133], ["Mo", 0.8379, 0.514, 0.0532], ["S", 0.5047, 0.1802, 0.9944], ["S", 0.5052, 0.1821, 0.1133], ["Mo", 0.0053, 0.8473, 0.0538], ["S", 0.6714, 0.5137, 0.9933], ["S", 0.6717, 0.515, 0.1115], ["Mo", 0.0036, 0.3466, 0.0539], ["S", 0.671, 0.0153, 0.9954], ["S", 0.6704, 0.0128, 0.1131], ["N", 0.1045, 0.8792, 0.6258], ["N", 0.0138, 0.2335, 0.3237], ["Si", 0.6822, 0.1332, 0.2757], ["Si", 0.5082, 0.9738, 0.4935], ["O", 0.9005, 0.5171, 0.5003], ["Si", 0.7578, 0.1402, 0.7901], ["N", 0.4485, 0.8585, 0.7416], ["Si", 0.0487, 0.3149, 0.4747], ["N", 0.6462, 0.4794, 0.2204], ["N", 0.2755, 0.2031, 0.7642], ["N", 0.3755, 0.013, 0.8024], ["Si", 0.1295, 0.5802, 0.2877], ["N", 0.6616, 0.7778, 0.2236], ["Si", 0.0576, 0.9202, 0.5693], ["N", 0.4359, 0.3846, 0.4129], ["Si", 0.6029, 0.5916, 0.775], ["N", 0.9699, 0.0117, 0.5743], ["Si", 0.8723, 0.0024, 0.6292], ["O", 0.1924, 0.3573, 0.7068], ["Si", 0.329, 0.3179, 0.2522], ["Si", 0.0477, 0.9062, 0.6828], ["O", 0.7748, 0.6339, 0.4676], ["Si", 0.7592, 0.7005, 0.6657], ["O", 0.4212, 0.4291, 0.5736], ["Si", 0.6673, 0.3975, 0.2689], ["O", 0.8022, 0.9093, 0.49], ["O", 0.2086, 0.661, 0.6893], ["N", 0.4316, 0.2019, 0.6058], ["N", 0.9568, 0.2067, 0.7656], ["N", 0.1043, 0.4617, 0.5096], ["N", 0.152, 0.2514, 0.2335], ["Si", 0.4684, 0.3099, 0.3556], ["N", 0.1589, 0.348, 0.4246], ["N", 0.335, 0.9664, 0.2759], ["Si", 0.1721, 0.5406, 0.5671], ["N", 0.4566, 0.1127, 0.7054], ["N", 0.07, 0.4411, 0.2464], ["N", 0.4713, 0.1791, 0.394], ["Si", 0.8873, 0.2273, 0.7065], ["O", 0.6454, 0.16, 0.6289], ["O", 0.6857, 0.5021, 0.5515], ["Si", 0.3201, 0.757, 0.42], ["N", 0.6261, 0.0866, 0.4475], ["O", 0.3324, 0.6532, 0.5491], ["Si", 0.5835, 0.5654, 0.57], ["N", 0.9039, 0.1727, 0.5011], ["Si", 0.4505, 0.9148, 0.8043], ["Si", 0.8653, 0.7156, 0.4191], ["Si", 0.6071, 0.8327, 0.8458], ["N", 0.592, 0.217, 0.2635], ["N", 0.8271, 0.133, 0.2437], ["N", 0.0749, 0.495, 0.3467], ["N", 0.3143, 0.6861, 0.2857], ["Si", 0.3822, 0.3566, 0.7962], ["N", 0.4905, 0.9007, 0.6509], ["N", 0.1582, 0.4398, 0.6193], ["N", 0.7977, 0.9424, 0.3112], ["Si", 0.1649, 0.9738, 0.4687], ["Si", 0.0481, 0.6225, 0.3687], ["O", 0.692, 0.8632, 0.8997], ["N", 0.9522, 0.1672, 0.6583], ["Si", 0.5875, 0.0056, 0.6026], ["O", 0.4534, 0.2177, 0.5005], ["Si", 0.409, 0.8671, 0.297], ["O", 0.7982, 0.4864, 0.7525], ["O", 0.6894, 0.6439, 0.7222], ["O", 0.5429, 0.8507, 0.5012], ["Si", 0.7188, 0.9384, 0.2541], ["N", 0.3013, 0.4714, 0.3488], ["Si", 0.8805, 0.6259, 0.3097], ["O", 0.5517, 0.6268, 0.5174], ["Si", 0.5451, 0.2147, 0.6547], ["Si", 0.8541, 0.0985, 0.3423], ["Si", 0.8481, 0.02, 0.5369], ["Si", 0.0922, 0.5271, 0.6565], ["Si", 0.3943, 0.1101, 0.5505], ["N", 0.3602, 0.9176, 0.4542], ["N", 0.7757, 0.7913, 0.3952], ["Si", 0.4793, 0.0307, 0.4038], ["Si", 0.309, 0.0587, 0.7534], ["N", 0.1434, 0.9477, 0.7316], ["Si", 0.3714, 0.4815, 0.7038], ["Si", 0.3993, 0.5925, 0.3031], ["O", 0.363, 0.2106, 0.2161], ["Si", 0.1224, 0.3734, 0.3606], ["O", 0.2371, 0.1234, 0.4415], ["O", 0.8338, 0.4738, 0.2839], ["O", 0.7375, 0.1538, 0.3365], ["Si", 0.3393, 0.472, 0.412], ["N", 0.4318, 0.783, 0.8457], ["O", 0.4122, 0.6268, 0.6769], ["N", 0.6578, 0.7189, 0.8198], ["N", 0.5725, 0.9546, 0.2684], ["Si", 0.8257, 0.604, 0.5205], ["O", 0.9249, 0.3457, 0.4391], ["Si", 0.5385, 0.0108, 0.7068], ["Si", 0.866, 0.9336, 0.433], ["N", 0.5683, 0.4223, 0.8028], ["N", 0.7646, 0.6821, 0.2952], ["Si", 0.72, 0.7764, 0.3348], ["Si", 0.372, 0.3134, 0.6171], ["Si", 0.4088, 0.1428, 0.2638], ["Si", 0.6295, 0.6083, 0.2444], ["N", 0.7169, 0.1198, 0.7238], ["Si", 0.1205, 0.2884, 0.6475], ["N", 0.4909, 0.0242, 0.5514], ["O", 0.4258, 0.393, 0.671], ["N", 0.6429, 0.9859, 0.8165], ["N", 0.1309, 0.6582, 0.4282], ["N", 0.9497, 0.7425, 0.5538], ["O", 0.6146, 0.4144, 0.3288], ["Si", 0.8035, 0.1609, 0.4471], ["N", 0.427, 0.5123, 0.7633], ["Si", 0.129, 0.24, 0.7733], ["N", 0.0664, 0.6945, 0.3064], ["N", 0.0779, 0.6036, 0.6003], ["Si", 0.4067, 0.2349, 0.4439], ["O", 0.5478, 0.7041, 0.3312], ["N", 0.8826, 0.6329, 0.6613], ["N", 0.9372, 0.4068, 0.6867], ["Si", 0.0222, 0.519, 0.4686], ["Si", 0.821, 0.4724, 0.692], ["Si", 0.3843, 0.7564, 0.6894], ["N", 0.8794, 0.8838, 0.671], ["O", 0.2022, 0.2191, 0.6206], ["N", 0.8616, 0.0755, 0.4068], ["N", 0.2253, 0.3354, 0.8249], ["Si", 0.0104, 0.2618, 0.2579], ["N", 0.4367, 0.5063, 0.257], ["Si", 0.6908, 0.3721, 0.7933], ["N", 0.3553, 0.2346, 0.306], ["N", 0.2096, 0.9993, 0.5316], ["O", 0.6644, 0.3739, 0.6689], ["N", 0.7402, 0.2693, 0.8159], ["N", 0.4094, 0.8754, 0.3665], ["Si", 0.0012, 0.7014, 0.611], ["N", 0.8928, 0.6179, 0.3771], ["N", 0.3784, 0.637, 0.4419], ["N", 0.6539, 0.6707, 0.6179], ["Si", 0.4477, 0.6822, 0.5037], ["N", 0.7369, 0.9939, 0.5877], ["N", 0.0035, 0.8833, 0.4418], ["H", 0.1294, 0.1671, 0.2113], ["H", 0.2305, 0.9182, 0.2841], ["H", 0.5912, 0.7664, 0.1961], ["H", 0.1129, 0.4656, 0.211], ["H", 0.2146, 0.414, 0.8402], ["H", 0.3452, 0.6926, 0.8551], ["H", 0.6989, 0.9436, 0.9172], ["H", 0.7496, 0.7405, 0.8367]]}, "definitions": "The barrier for holes is the channel's valence edge less the insulator's, and that for electrons is the insulator's conduction edge less the channel's. By our own rule, the glass's valence edge passes over one filled level for every 20 anions, which in oxides usually puts it 0.2 to 0.7 eV under the highest, and with nitrogen can put it further. Its conduction edge passes over up to as many empty levels that are spread over fewer than ten atoms.", "notes_on_the_results": {"why_null": "Most of this design's stacks have no gap, so charge can cross their interfaces and pin the line-up. The mean barriers are left null, as are those of each stack with no gap."}, "run_times": ["r²SCAN and HSE06 on the channel in our DFT code, 2 runs (3 to 12 atoms): 8 to 30 s each on 16 vCPUs (AMD EPYC, Intel Xeon).", "melt, quench and vibrations of the glass with PET-MAD, 6 runs (129 atoms): 2,822 to 3,154 s each on 4 vCPUs (AMD EPYC).", "r²SCAN relaxation of the glass in our DFT code, 5 runs (129 atoms): 83 to 142 s each on 16 vCPUs (AMD EPYC, Intel Xeon).", "levels of the glass in our DFT code, once with HSE06 and twice with dielectric-dependent PBE0, 5 runs (129 atoms): 141 to 441 s each on 16 vCPUs (AMD EPYC, Intel Xeon).", "r²SCAN relaxation of the glass in our DFT code, with no result: 363 s on 16 vCPUs (Intel Xeon).", "melt and quench of the film with PET-MAD, 16 runs (150 atoms): 1,749 to 3,215 s each on 4 vCPUs (AMD EPYC).", "relaxation of the sheet on the film with PET-MAD and D3, 16 runs (186 atoms): 266 to 916 s each on 4 vCPUs (AMD EPYC, Intel Xeon).", "r²SCAN+rVV10 relaxation of the stack in our DFT code, 16 runs (186 atoms): 59 to 168 s each on 16 vCPUs (AMD EPYC)."]}